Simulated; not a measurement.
{"material": "amorphous SiO₂/largely crystalline HfO₂ with an oxide layer of 50% Hg and 50% Sn", "family": "dipole layers between amorphous silica and largely crystalline hafnia", "design": {"dopant": "Hg", "codopant": "Sn", "share": 50}, "added_cations_1e14_per_cm2": {"Hg": 3.63, "Sn": 3.63}, "method": "Learned potentials made this structure. NEP89 quenched the two films, and PET-MAD relaxed them, and then, with every mass set to 25 u, melted the middle of the stack at 5000 K, held it at 3200 K for 4.5 ps, cooled it to 1400 K in 9 ps and then to 100 K, and relaxed it. r²SCAN at 500 eV (PAW, Γ point, dipole correction) then relaxed it for up to 12 steps, towards 0.12 eV/Å. Atoms tagged 0 stayed where the potentials put them, and those tagged 2 moved as one body. The undoped stacks' and crystalline oxides' values were calculated beforehand in the DFT code, with the same PAW files. A threshold shift is the vacuum step of a blank, which is the same stack with a layer of HfO₂, less this stack's.", "check_against_measurements": "This method missed its check: for six elements, differences between mean shifts were 0.32 V off, where 0.25 was allowed and predicting no change gives 0.44. That supports a large change's direction, and not its size. The other quantities are unchecked. No measured shift was compared for Hg. No measured shift was compared for Sn.", "limits": "There is no silicon channel, gate metal or fixed charge, and the layer was put at the interface by hand. The potentials have no explicit long-range electrostatics. PET-MAD's energies favour large dipoles more than r²SCAN's do, so it probably exaggerates differences between layers. The slab's free faces can set its gap. The melt's height is fixed by an assumed volume for each oxide, which the added thickness mostly repeats.", "note": "This is one small glass. Its step scatters from glass to glass by 0.6 to 1.2 V, depending on the layer, so only the mean of many is a prediction. A state's shares are as the DFT code divides it among the atoms, and another division would give other shares.", "zero_of_the_shifts": "The blank only adds HfO₂ to HfO₂, which should shift nothing, yet its vacuum step lies 0.26 ± 0.05 V from that of the stack with no layer, for an unknown cause. So the zero of these shifts is unsure by about that much, and those from the blank were mostly more negative than the measured ones.", "threshold_shift_of_all_cells_V": {"mean": -0.387, "standard_error": 0.074, "cells": 104, "mean_from_the_stack_with_no_layer": -0.126}, "r2SCAN": {"vacuum_step_hafnia_less_silica_eV": -1.855, "slab_gap_eV": 2.347, "highest_filled_state_shares": {"Si": 0.02, "O": 0.86, "Hf": 0.0, "Hg": 0.1, "Sn": 0.01}, "lowest_empty_state_shares": {"Si": 0.0, "O": 0.48, "Hf": 0.06, "Hg": 0.42, "Sn": 0.04}, "threshold_shift_V": 0.382, "largest_force_left_eV_per_angstrom": 0.081, "dopants": {"Hg": {"effective_coordination_number": 2.35, "oxygen_bond_angstrom": 2.073, "share_of_its_oxygens_on_Si": 0.3, "share_of_its_oxygens_on_Hf": 0.5}, "Sn": {"effective_coordination_number": 4.22, "oxygen_bond_angstrom": 1.973, "share_of_its_oxygens_on_Si": 0.25, "share_of_its_oxygens_on_Hf": 0.56}}, "Si_O_Si_bridges": 45, "oxygens_on_one_Si": 6, "O_O_bonds": 0}, "structure_from_the_learned_potentials": {"cell_angstrom": [10.5, 10.5, 29.0], "elements": "Si Si O O O O O Si O O Si O O O Si O O O Si O O Si Si O O O O Si O O O O Si O Si O Si O Si O O O O O Si O Si Si Si O O Si Si O O O O O O Si O O O O O Si O Si Si O Si O O O O Hf O Hf Hf Hf O O O O O O Hf Hf Hf O O O Hf Hf Hf O O O O O Hf O O O O Hf Hf O O Hf O Hf O O O Hf Hf O O O Hf Hf O O Hf O Hf Hf O Hf O Hf O O O O O O O O O O O O O Hg Hg O Hg O Sn O O O O O O Hg Sn O O Sn Sn O", "tags": "00011101010000001100100100011011000111101101111110000000010110110001011022212212211211211212211211212222111122221212121212111122212211111111222211111111111111111111", "positions_angstrom": [[7.484, 8.54, 6.134], [7.099, 0.85, 6.123], [1.597, 6.34, 5.792], [5.546, 0.19, 12.016], [5.246, 4.067, 12.058], [9.596, 7.041, 10.755], [4.735, 9.194, 8.801], [1.831, 9.293, 11.556], [6.748, 2.186, 5.256], [9.804, 2.013, 11.144], [2.865, 2.581, 6.259], [6.34, 3.605, 7.367], [8.898, 7.745, 6.181], [1.711, 3.65, 5.822], [1.023, 4.974, 6.433], [5.766, 0.5, 7.022], [2.636, 4.411, 12.299], [2.885, 8.826, 15.848], [5.43, 6.338, 5.898], [4.28, 2.982, 5.619], [6.946, 2.277, 11.196], [6.027, 9.98, 8.273], [9.657, 0.68, 7.953], [7.839, 4.618, 12.28], [5.428, 6.012, 7.513], [2.886, 7.628, 7.749], [1.308, 4.886, 8.035], [3.788, 3.661, 11.429], [1.206, 6.029, 10.542], [9.919, 5.189, 6.242], [6.592, 0.273, 9.552], [5.365, 7.662, 12.315], [6.574, 5.019, 8.15], [10.076, 2.051, 8.747], [5.82, 3.424, 5.826], [9.71, 4.532, 9.733], [6.803, 0.663, 11.112], [3.693, 2.028, 11.583], [0.372, 6.748, 11.791], [6.456, 7.503, 5.468], [1.422, 3.123, 10.004], [10.241, 5.794, 12.953], [7.07, 8.876, 7.682], [1.271, 7.968, 12.358], [6.728, 3.408, 12.334], [6.483, 4.901, 9.721], [8.714, 5.394, 13.432], [4.107, 0.753, 12.539], [9.647, 0.369, 10.851], [3.097, 2.569, 7.858], [2.08, 8.963, 5.663], [1.762, 10.338, 6.493], [2.645, 7.499, 6.144], [8.332, 1.097, 7.143], [2.472, 10.2, 7.937], [7.482, 9.965, 5.322], [10.321, 6.966, 8.192], [2.46, 8.819, 10.13], [4.007, 6.961, 5.455], [10.345, 6.072, 9.608], [2.964, 10.104, 12.369], [2.395, 1.121, 5.738], [9.507, 10.277, 9.301], [3.644, 4.181, 9.857], [0.201, 0.15, 6.822], [9.241, 6.435, 7.071], [7.943, 5.784, 7.762], [10.31, 3.028, 9.965], [3.154, 8.936, 8.671], [0.5, 10.218, 11.433], [2.402, 3.734, 8.885], [5.884, 4.93, 5.17], [5.602, 4.113, 21.814], [5.604, 7.614, 21.807], [8.13, 0.62, 22.008], [9.994, 7.468, 19.782], [8.127, 7.618, 22.005], [4.346, 0.613, 23.391], [6.146, 7.416, 19.502], [9.595, 4.116, 23.403], [2.876, 7.61, 21.998], [5.824, 8.924, 15.186], [2.912, 4.07, 19.125], [0.355, 0.626, 21.809], [9.642, 5.393, 19.489], [6.804, 2.626, 20.141], [4.347, 4.111, 23.396], [4.529, 5.462, 16.992], [2.795, 0.497, 19.08], [5.636, 2.365, 23.771], [5.328, 5.929, 15.276], [0.351, 4.114, 21.82], [9.596, 7.617, 23.392], [8.029, 4.127, 19.28], [0.871, 4.068, 19.527], [3.196, 2.359, 23.825], [0.574, 3.746, 17.576], [9.572, 2.826, 19.738], [0.387, 9.368, 23.754], [1.94, 9.44, 20.229], [1.764, 9.364, 22.286], [0.354, 7.612, 21.809], [2.88, 0.617, 22.0], [3.197, 9.361, 23.812], [8.294, 0.828, 18.783], [10.101, 0.805, 19.827], [4.644, 3.775, 19.852], [7.058, 5.752, 20.215], [8.446, 5.872, 23.824], [9.599, 0.618, 23.394], [5.606, 0.624, 21.812], [1.76, 2.364, 22.299], [10.294, 7.332, 15.721], [5.635, 9.365, 23.758], [6.634, 9.316, 20.181], [7.012, 5.866, 22.296], [6.32, 0.683, 19.442], [8.127, 4.117, 22.017], [9.613, 9.385, 20.1], [3.197, 5.866, 23.822], [4.689, 9.191, 16.782], [7.014, 9.368, 22.295], [1.557, 2.065, 20.15], [7.932, 6.732, 13.903], [0.402, 2.036, 16.689], [6.028, 2.315, 16.449], [4.344, 7.611, 23.386], [1.759, 5.861, 22.299], [8.448, 9.367, 23.823], [2.768, 7.529, 19.48], [0.386, 5.868, 23.77], [7.012, 2.368, 22.301], [8.124, 4.164, 17.276], [6.773, 2.734, 13.79], [8.218, 7.478, 18.614], [5.513, 7.44, 17.597], [5.676, 4.452, 18.348], [1.8, 2.03, 15.325], [4.369, 6.405, 19.815], [0.847, 7.886, 18.39], [8.448, 2.366, 23.83], [5.635, 5.865, 23.763], [0.388, 2.363, 23.773], [2.876, 4.113, 22.014], [4.415, 1.693, 19.543], [8.231, 9.408, 17.749], [5.976, 6.395, 10.926], [3.627, 3.918, 16.16], [2.019, 3.318, 13.811], [2.862, 6.569, 17.522], [4.145, 2.058, 15.859], [1.495, 6.048, 20.214], [8.902, 4.366, 14.685], [4.181, 1.217, 14.08], [9.167, 1.752, 15.892], [6.045, 10.384, 17.676], [3.863, 9.169, 18.789], [9.268, 5.81, 16.628], [6.054, 7.332, 14.106], [3.507, 0.66, 17.137], [0.812, 0.656, 18.14], [1.518, 7.676, 16.493], [7.649, 2.98, 15.559], [8.231, 10.494, 11.57]]}, "structure_after_r2SCAN": {"cell_angstrom": [10.5, 10.5, 29.0], "elements": "Si Si O O O O O Si O O Si O O O Si O O O Si O O Si Si O O O O Si O O O O Si O Si O Si O Si O O O O O Si O Si Si Si O O Si Si O O O O O O Si O O O O O Si O Si Si O Si O O O O Hf O Hf Hf Hf O O O O O O Hf Hf Hf O O O Hf Hf Hf O O O O O Hf O O O O Hf Hf O O Hf O Hf O O O Hf Hf O O O Hf Hf O O Hf O Hf Hf O Hf O Hf O O O O O O O O O O O O O Hg Hg O Hg O Sn O O O O O O Hg Sn O O Sn Sn O", "tags": "00011101010000001100100100011011000111101101111110000000010110110001011022212212211211211212211211212222111122221212121212111122212211111111222211111111111111111111", "positions_angstrom": [[7.484, 8.54, 6.134], [7.099, 0.85, 6.123], [1.597, 6.34, 5.792], [5.557, 0.198, 11.961], [5.316, 4.095, 12.019], [9.667, 7.01, 10.77], [4.735, 9.194, 8.801], [1.847, 9.286, 11.549], [6.748, 2.186, 5.256], [9.844, 2.0, 11.151], [2.865, 2.581, 6.259], [6.34, 3.605, 7.367], [8.898, 7.745, 6.181], [1.711, 3.65, 5.822], [1.023, 4.974, 6.433], [5.766, 0.5, 7.022], [2.732, 4.483, 12.278], [3.078, 8.756, 15.72], [5.43, 6.338, 5.898], [4.28, 2.982, 5.619], [6.975, 2.279, 11.131], [6.027, 9.98, 8.273], [9.657, 0.68, 7.953], [7.924, 4.592, 12.222], [5.428, 6.012, 7.513], [2.886, 7.628, 7.749], [1.308, 4.886, 8.035], [3.852, 3.698, 11.399], [1.286, 6.032, 10.478], [9.919, 5.189, 6.242], [6.628, 0.266, 9.531], [5.592, 7.698, 12.349], [6.574, 5.019, 8.15], [10.076, 2.051, 8.747], [5.82, 3.424, 5.826], [9.747, 4.524, 9.734], [6.828, 0.665, 11.083], [3.727, 2.068, 11.581], [0.473, 6.706, 11.757], [6.456, 7.503, 5.468], [1.446, 3.108, 10.001], [10.397, 5.664, 12.873], [7.07, 8.876, 7.682], [1.339, 7.94, 12.352], [6.787, 3.409, 12.274], [6.496, 4.894, 9.719], [8.868, 5.294, 13.362], [4.131, 0.764, 12.499], [9.664, 0.36, 10.853], [3.097, 2.569, 7.858], [2.08, 8.963, 5.663], [1.762, 10.338, 6.493], [2.645, 7.499, 6.144], [8.332, 1.097, 7.143], [2.472, 10.2, 7.937], [7.482, 9.965, 5.322], [10.321, 6.966, 8.192], [2.461, 8.812, 10.124], [4.007, 6.961, 5.455], [10.392, 6.057, 9.59], [2.973, 10.13, 12.336], [2.395, 1.121, 5.738], [9.524, 10.276, 9.302], [3.671, 4.187, 9.827], [0.201, 0.15, 6.822], [9.241, 6.435, 7.071], [7.943, 5.784, 7.762], [10.333, 3.016, 9.967], [3.154, 8.936, 8.671], [0.496, 10.178, 11.446], [2.413, 3.737, 8.879], [5.884, 4.93, 5.17], [5.733, 4.086, 21.706], [5.735, 7.587, 21.7], [8.26, 0.593, 21.901], [10.128, 7.456, 19.65], [8.258, 7.591, 21.898], [4.476, 0.586, 23.284], [6.308, 7.396, 19.397], [9.726, 4.089, 23.296], [3.006, 7.583, 21.891], [6.094, 8.9, 15.171], [3.046, 4.042, 19.008], [0.486, 0.599, 21.702], [9.78, 5.368, 19.378], [6.93, 2.602, 20.046], [4.478, 4.085, 23.289], [4.694, 5.44, 16.915], [2.904, 0.478, 18.965], [5.766, 2.338, 23.664], [5.585, 5.865, 15.231], [0.482, 4.087, 21.713], [9.726, 7.59, 23.284], [8.166, 4.101, 19.182], [1.002, 4.041, 19.421], [3.327, 2.332, 23.718], [0.675, 3.683, 17.487], [9.698, 2.795, 19.658], [0.518, 9.341, 23.647], [2.058, 9.41, 20.12], [1.895, 9.337, 22.179], [0.484, 7.585, 21.702], [3.01, 0.59, 21.893], [3.328, 9.334, 23.705], [8.411, 0.798, 18.707], [10.212, 0.77, 19.728], [4.763, 3.747, 19.758], [7.201, 5.726, 20.112], [8.577, 5.845, 23.717], [9.73, 0.591, 23.287], [5.737, 0.597, 21.704], [1.891, 2.337, 22.192], [10.561, 7.109, 15.526], [5.766, 9.338, 23.651], [6.755, 9.293, 20.077], [7.142, 5.839, 22.189], [6.436, 0.671, 19.359], [8.258, 4.09, 21.91], [9.724, 9.349, 20.003], [3.328, 5.84, 23.715], [4.843, 9.196, 16.684], [7.145, 9.341, 22.188], [1.694, 2.043, 20.046], [8.164, 6.658, 13.886], [0.462, 1.986, 16.589], [6.102, 2.327, 16.379], [4.475, 7.584, 23.279], [1.89, 5.834, 22.192], [8.579, 9.34, 23.716], [2.909, 7.5, 19.356], [0.517, 5.841, 23.663], [7.142, 2.341, 22.194], [8.245, 4.13, 17.177], [6.829, 2.712, 13.72], [8.357, 7.467, 18.488], [5.636, 7.435, 17.51], [5.807, 4.424, 18.265], [1.86, 2.044, 15.245], [4.516, 6.388, 19.697], [0.979, 7.872, 18.245], [8.579, 2.339, 23.723], [5.766, 5.838, 23.656], [0.518, 2.336, 23.666], [3.007, 4.086, 21.906], [4.531, 1.664, 19.444], [8.315, 9.402, 17.594], [6.102, 6.426, 10.922], [3.732, 3.952, 16.023], [2.082, 3.376, 13.768], [3.01, 6.53, 17.425], [4.228, 2.083, 15.78], [1.637, 6.03, 20.099], [9.055, 4.221, 14.572], [4.247, 1.176, 14.048], [9.205, 1.658, 15.844], [6.17, 10.399, 17.583], [3.973, 9.157, 18.659], [9.465, 5.701, 16.51], [6.31, 7.3, 14.104], [3.61, 0.658, 17.036], [0.916, 0.633, 18.04], [1.696, 7.621, 16.366], [7.734, 2.925, 15.473], [8.244, 10.502, 11.573]]}, "run_times": ["melt and quench of 2 cells with the learned potential PET-MAD, 64 runs (164 atoms): 2,399 to 5,592 s each on 4 vCPUs (AMD EPYC, Intel Xeon).", "r²SCAN relaxation, 123 runs (164 atoms): 128 to 1,615 s each on 16 vCPUs (AMD EPYC, Intel Xeon).", "HSE06 single point, 4 runs (164 atoms): 412 to 1,012 s each on 16 vCPUs (AMD EPYC, Intel Xeon)."]}